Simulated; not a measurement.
{"formula": "Ca2Pd2Cu4P5", "space_group": "I4/mmm", "property": "electric field gradients and quadrupole couplings", "method": {"name": "r²SCAN", "program": "dft", "known_error": "In our tests on 74 crystals, 83 quadrupole couplings of various elements lay typically 10% from the measured ones, and within 25% four times in five, though small ones can be far off."}, "notes": ["The gradients are for atoms at rest. Vzz is the tensor's principal value of largest size. A coupling is the size of eQVzz/h, for the isotope's tabulated quadrupole moment Q (Stone, IAEA, INDC(NDS)-0833, 2021). A site's number counts its element's sites in the structure's order."], "caution": "Some of these results are doubtful; see the notes after them.", "structure": {"cell": {"a": 4.044, "c": 24.6}, "sites": [["Ca", "4e", 0, 0, 0.148], ["Pd", "4d", 0, 0.5, 0.25], ["Cu", "8g", 0, 0.5, 0.0526], ["P", "2a", 0, 0, 0], ["P", "4e", 0, 0, 0.3058], ["P", "4e", 0, 0, 0.3955]], "relaxed_in": "r²SCAN", "starting_structure": "a calculated one, made by putting other elements into a structure from the Materials Project or the Crystallography Open Database and relaxing it with the learned potential PET-OMat"}, "values": {"sites": {"Ca": {"Vzz_1e21_V_per_m2": -0.47, "asymmetry": 0.0, "isotope": "43Ca", "quadrupole_coupling_size_MHz": 0.459, "highest_NQR_line_MHz": 0.098}, "Pd": {"Vzz_1e21_V_per_m2": null}, "Cu": {"Vzz_1e21_V_per_m2": 1.16, "asymmetry": 0.27, "Vzz_axis": "at right angles to c", "isotope": "63Cu", "quadrupole_coupling_size_MHz": 6.16, "highest_NQR_line_MHz": 3.12}, "P1": {"Vzz_1e21_V_per_m2": 0.95, "asymmetry": 0.0}, "P2": {"Vzz_1e21_V_per_m2": 5.83, "asymmetry": 0.0}, "P3": {"Vzz_1e21_V_per_m2": 5.38, "asymmetry": 0.0}}}, "ground_state": {"method": "r²SCAN", "program": "dft", "energy_above_hull_meV_per_atom": 23, "magnetic_order": "none"}, "notes_on_the_results": {"notes": ["In 10²¹ V/m², Vzz comes out as +1.08 (asymmetry 0.00) at Pd. That isn't given as a value, since it's what is left of large parts that cancel, on which our codes have disagreed.", "By Löwdin's projections, Cu's d orbitals hold 9.74 electrons, and dxy + dx²−y² − (dxz + dyz)/2 − dz² is −0.01, with z along the axis of Vzz. These counts move charge from anions to cations, so they compare only between sites with like neighbours, and to about 0.03 electron. A positive imbalance makes Vzz more positive, but uneven p orbitals, which aren't counted, often outweigh it.", "At Ca, P1, P2 and P3, a coarser mesh of k-points may change the gradient by up to a quarter, or by 0.04 × 10²¹ V/m² where it is small."]}, "run_times": {"this_property": ["r²SCAN single point with electric field gradients (13 atoms, 1,024 k-points): 12 s on 16 vCPUs (AMD EPYC).", "r²SCAN single point with electric field gradients (13 atoms, 576 k-points): 20 s on 4 vCPUs (AMD EPYC).", "r²SCAN single point (13 atoms, 576 k-points): 36 s on 4 vCPUs (AMD EPYC).", "Together these used 6.9 vCPU-minutes."]}}